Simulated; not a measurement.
{"property": "capture of carriers at a defect's level", "host": "diamond", "formula": "C", "space_group": "Fd-3m", "defect": "Mg on a site of C next to an interstitial C", "symbol": "Mg_C–C_i", "level": "(0/-1)", "method": "Every value is calculated by DFT, and not measured, in our plane-wave PAW DFT code. Each is under its method's name: the screened hybrid HSE06; DD-r²SCAN, which is r²SCAN with a share of 1/ε∞ = 0.173 of unscreened exact exchange; the middle-range hybrid HISS; or plain r²SCAN, whose gap is too narrow. The cell has 216 sites, on r²SCAN's lattice, with a shifted 2×2×2 k-mesh and smooth cutoffs centred on 390 eV (HSE06, DD-r²SCAN, HISS and r²SCAN). Each charge's start came from a search of many sites, shapes and spins in r²SCAN and HSE06, on an earlier build. HSE06 relaxed those starts. To find two states that a downhill path joins, one charge's structure is then given the other charge and relaxed. Each method relaxed both states at those spins, and followed each along the line through the minima, with closed shells kept unpolarised. Lower electronic states were searched for at both minima's structures, and not at the other points. The points take a looser SCF tolerance than the default, which moved a test's energy by under 0.2 meV. Where the carrier leaves its orbital on the defect, the difference of the two curves is extended as a straight line. Levels have Kumagai and Oba's correction (Phys. Rev. B 89, 195205), and count from that method's own band edges. Cross-sections follow Alkauskas, Yan and Van de Walle (Phys. Rev. B 90, 075202), on each method's anharmonic curves. All take HSE06's electron–phonon coupling with the bands within 26 meV of the edge, uncorrected for the cell's charge, and a point charge's Sommerfeld factor at HSE06's harmonic mean mass. That analysis is by our own code. There is no spin–orbit coupling, dispersion term, vibrational entropy or narrowing of the gap by vibrations.", "lab_check": {"result": "This kind missed most of the marks that were set before it was compared with measurements. Only its levels passed. The figures are HSE06's, mostly for Si, Ge and GaN, and no gate oxide or silicon nitride was checked.", "levels": "Passed in HSE06 and DD-r²SCAN, and missed in the other two. 55 of 57 were found, and missed by 0.13 eV on average (10% of the gap), and by up to 0.67. DD-r²SCAN's missed by 0.13, HISS's by 0.18 and r²SCAN's by 0.28. Differences within a host missed by 0.14 eV, which is 90% of their mean size, though those over 0.2 eV had the right sign in 93% of pairs. The only three in oxides (Ga₂O₃ and ZnO) were all about 0.4 eV too shallow (34 to 71% of their depth). HSE06's gaps of GaN and AlN are 8% too narrow, and the other hybrids' 5 to 16% too wide. Oxides' gaps may be further off.", "relaxation_energies": "Missed. 20 were too large by 0.17 eV on average (53% of the measured mean), as an offset and not a factor, and the other hybrids' were larger still. In GaN about 0.07 eV of that comes from how the measured ones are defined. Changes within a host were good to 28%, and those over 0.1 eV had the right sign in 96% of pairs. Ten phonon energies were 37% too low, largely as they leave out the ions beyond the cell.", "light": "Missed. All 16 energies were too low, by 0.45 eV on average (17%; DD-r²SCAN's missed by 12% and HISS's by 11%) and by up to 1.3 in ZnO, though changes over 0.2 eV within a host all had the right sign. Ten widths in GaN were within 11% on average, but their order was unreliable.", "cross_sections": "Missed badly. 30 of 44 got a value. The 16 that release under three times their relaxation energy were off by a median factor of 10, and by up to 10⁵. The other 14 were off by a median factor of about 6,000, and by up to 10¹⁰ or more, nearly all too low, as were all 7 at attractive centres.", "barriers": "Missed. The cross-sections' own had a value for only 11, which missed by 0.02 eV on average, or as much as their size. Of the 16 classical barriers on the curves, 8 were under 0.1 eV, and the rest were 0.12 to 2.3 eV. So a high barrier or a small cross-section here doesn't show that the real capture is slow."}, "known_error": "A random sample, of 69 levels of 25 defects, was repeated in HSE06 in a cell about twice as large, at one k-point. In gaps over 2 eV the levels moved by 0.3% of the gap on average, the relaxation energies by 1.5% of their mean and the barriers by 5% of theirs. In narrower gaps those were 1.3%, 7% and 27%, the last mostly in a few cases. Cross-sections typically moved under twofold, but at worst by over 10⁵ (in Ge). By the later, fuller set of those repeats, about one in nine distances between the minima, and one in seven Huang–Rhys factors, moved by 10% or more. Searching 26 crossings in all coordinates changed their barriers by about 20% of their mean, and lowered 5 by over 0.1 eV. In a small cell, VASP's HSE06 repeated 172 sums of the two relaxation energies to 0.3% of their mean in the wider gaps, and to 0.5% in the narrower. In one more it ended in another electronic state, and was 55% higher. A barrier that rests on an extended curve is rough. Searching 61 defects again, with three times the random moves, found a lower state at 7 of their 183 stable charges (4%).", "definitions": "Q is the mass-weighted distance along the straight line from the higher charge's minimum (x = 0) to the lower's (x = 1). A charge's relaxation energy is its energy at the other's structure above its own minimum. Its phonon energy is from the cell's curvature along Q about that minimum, and its Huang–Rhys factor counts the phonons in its relaxation. A barrier on the curves is the least classical energy at which the two states meet, with the carrier at its band's edge. Tunnelling or a crossing off the line can make a real activation energy far lower, and a repulsive centre's field adds to it. Marcus's is (released − λ)²/4λ, for the mean relaxation energy λ, where the two are within twofold. A capture is inverted if it releases more than the final charge's relaxation energy. Light's energies are vertical ones, between the level and that band's edge. They're given where they lie in the gap and both charges keep the carrier on the defect, and don't show that it glows. A width is at half height, for a Gaussian. It takes one vibration along the line for all those in the cell, and so is narrower than they would give wherever soft and stiff ones both take part. A cross-section is for direct capture by many phonons alone, into one final structure, and is the coefficient over √(3kT/m), with the density-of-states mass. It leaves out capture through excited or hydrogen-like states, other vibrations, Auger capture and light, so a real one can be far larger. The carrier is taken to be in its band, though many oxides trap holes by themselves. A host's atom between the sites, with an empty site beside it, has sometimes just swung aside by about 1 Å, with its bonds whole. A small v is a vacancy.", "notes_with_values_in_HSE06_unless_they_name_another_method": ["Some of these results are doubtful; see the notes after them."], "band_gap_eV": {"HSE06": 5.29, "DD-r²SCAN": 5.59, "HISS": 6.02, "r²SCAN": 4.36}, "level_above_valence_band_eV": {"HSE06": 4.31, "DD-r²SCAN": 4.37, "HISS": 4.78, "r²SCAN": 3.63}, "distance_between_the_minima_u½Å": {"HSE06": 2.74, "DD-r²SCAN": 2.88, "HISS": 3.02, "r²SCAN": 2.67}, "longest_move_of_an_atom_Å": {"HSE06": 0.37, "DD-r²SCAN": 0.4, "HISS": 0.41, "r²SCAN": 0.37}, "states": [{"charge": 0, "net_spin_μB": 0, "structure_in_HSE06": "One Mg lies between the sites, with 10 C at 1.71 to 2.14 Å. Of the host's other atoms, these have drawn apart: C–C from 1.54 to 2.51 Å.", "relaxation_energy_eV": {"HSE06": 0.52, "DD-r²SCAN": 0.54, "HISS": 0.77, "r²SCAN": 0.37}, "phonon_energy_meV": {"HSE06": 58, "r²SCAN": 51}, "Huang_Rhys_factor": {"HSE06": 9.1, "r²SCAN": 7.3}}, {"charge": -1, "net_spin_μB": 1, "structure_in_HSE06": "One Mg lies between the sites, with 11 C at 1.76 to 2.59 Å. Of the host's other atoms, these have drawn apart: C–C from 1.54 to 2.41 Å and C–C from 1.54 to 2.37 Å.", "relaxation_is_a_rough_one_from_an_extended_curve_in": "HSE06 and r²SCAN", "relaxation_energy_eV": {"HSE06": 1.62, "r²SCAN": 1.32}, "phonon_energy_meV": {"HSE06": 46, "r²SCAN": 46}, "Huang_Rhys_factor": {"HSE06": 35.0, "r²SCAN": 29.0}}], "electron_capture": {"reaction": "Mg_C–C_i(0) + e⁻ → Mg_C–C_i(-1)", "centre": "neutral", "energy_released_eV": {"HSE06": 0.98, "DD-r²SCAN": 1.21, "HISS": 1.24, "r²SCAN": 0.73}, "barrier_rests_on_an_extended_curve_in": "HSE06", "barrier_on_the_curves_eV": {"HSE06": 0.08, "r²SCAN": 0.08}, "absorbed_light_that_frees_the_carrier_eV": {"HSE06": 1.51, "DD-r²SCAN": 1.75, "HISS": 2.0, "r²SCAN": 1.1}, "direct_multiphonon_cross_section_at_300_K_cm²": {"HSE06": 2.5e-16, "r²SCAN": 2.3e-16}, "in_HSE06": {"coupling_eV_per_u½Å": 0.024, "coupling_taken_at": "Mg_C–C_i(-1)", "Sommerfeld_factor_at_300_K": 1.0, "coefficient_at_300_K_cm³_per_s": 4.2e-09, "cross_section_cm²": {"150 K": 1.6e-16, "450 K": 3.4e-16}, "its_activation_energy_near_300_K_eV": 0.02}}, "hole_capture": {"reaction": "Mg_C–C_i(-1) + h⁺ → Mg_C–C_i(0)", "centre": "attractive", "energy_released_eV": {"HSE06": 4.31, "DD-r²SCAN": 4.37, "HISS": 4.78, "r²SCAN": 3.63}, "barrier_on_the_curves_eV": {"HSE06": "not found, as the level stops moving", "r²SCAN": "not found, as the level stops moving"}, "emitted_light_eV": {"HSE06": 3.79, "DD-r²SCAN": 3.84, "HISS": 4.01, "r²SCAN": 3.26}, "its_width_at_0_K_eV": {"r²SCAN": 0.15}, "no_cross_section": "The curves give none."}, "agreement_between_methods": {"the_level_lies": {"in the gap's upper half": "HSE06, DD-r²SCAN, HISS and r²SCAN"}, "the_electron's_capture_is": {"not inverted": "HSE06 and r²SCAN"}, "the_hole's_capture_is": {"inverted": "HSE06 and r²SCAN"}}, "atoms_in_HSE06": {"orbital_that_takes_the_carrier": "By Löwdin's projections at x = 0.5 and one k-point, which can make like atoms differ, it has 29% on C7 (mostly p), 23% on C5 (mostly p) and 10% on C1 (mostly p), and 4% on the half of the atoms that is furthest from the defect.", "bonds_and_near_distances_that_change_most_Å_from_0_to_-1": ["C5–C7 1.696 → 2.407", "C10–Mg1 2.844 → 2.593", "C9–Mg1 1.961 → 2.158", "C5–C8 1.684 → 1.530", "C1–C7 1.521 → 1.414", "C2–C9 1.680 → 1.587"], "columns": "atom | place at x = 0, in Å from the defect's middle | move to x = 1, in Å | moments at x = 0 and 1, in μB", "nearest_atoms": ["Mg1 | 0.00 0.00 0.00 | 0.14 -0.26 -0.10 | 0.00 0.04", "C1 | -1.18 -1.18 0.37 | -0.03 -0.03 0.11 | 0.00 0.24", "C2 | 1.11 1.11 0.75 | -0.06 -0.01 -0.07 | 0.00 0.02", "C3 | 0.30 0.30 1.74 | -0.08 -0.04 -0.07 | 0.00 0.10", "C4 | -0.89 0.98 -1.27 | 0.05 -0.02 0.05 | 0.00 0.01", "C5 | 0.98 -0.89 -1.27 | 0.25 0.22 -0.18 | 0.00 0.07", "C6 | -1.88 -0.05 -0.36 | 0.04 0.01 0.05 | 0.00 0.02", "C7 | -0.05 -1.88 -0.36 | -0.22 -0.16 0.20 | 0.00 0.15", "C8 | 1.94 0.09 -0.29 | 0.06 0.03 -0.10 | 0.00 0.02", "C9 | 0.09 1.94 -0.29 | -0.01 -0.05 0.00 | 0.00 0.00", "C10 | 0.92 -2.63 0.58 | -0.06 -0.02 0.03 | 0.00 0.01"]}, "curves_in_HSE06": {"columns": "x | Q in u½Å | the cell's energy in eV above its own minimum, of Mg_C–C_i(0) | of Mg_C–C_i(-1). Brackets mark a point that the curve leaves out, as one charge's electrons are changing their state there or before it, and a dash one that wasn't obtained.", "points": ["-0.63 | -1.71 | 2.682 | –", "-0.50 | -1.38 | 1.454 | –", "-0.36 | -0.99 | 0.612 | –", "-0.30 | -0.83 | 0.400 | (1.576)", "0.00 | 0.00 | 0.000 | (1.317)", "0.25 | 0.69 | 0.121 | 0.923", "0.50 | 1.37 | 0.290 | 0.367", "0.75 | 2.06 | 0.389 | 0.084", "1.00 | 2.74 | 0.525 | 0.000", "1.33 | 3.65 | 0.981 | 0.277", "1.48 | 4.05 | 1.331 | 0.609", "1.71 | 4.68 | 2.097 | 1.402", "1.95 | 5.34 | 3.227 | 2.601"]}, "host_crystal": {"primitive_cell_Å": ["0.0000 1.7799 -1.7799", "-1.7799 -1.7799 0.0000", "0.0000 1.7799 1.7799"], "supercell_matrix": [[-3, 0, 3], [-3, 0, -3], [-3, -6, -3]], "nearest_image_Å": 10.7, "means_over_directions_in_r²SCAN": {"optical_permittivity": 5.78, "static_permittivity": 5.78}, "masses_of_one_band_and_valley_in_HSE06": {"electron": {"density_of_states": 0.48, "harmonic_mean": 0.37}, "hole": {"density_of_states": 0.61, "harmonic_mean": 0.33}}}, "notes_on_the_results": {"notes_with_values_in_HSE06_unless_they_name_another_method": ["In Mg_C–C_i(0), Mg has left its site.", "Mg_C–C_i(0) is never the lowest charge if another defect of the same atoms counts at +1 (a negative U), by at least 0.10 eV: +1 and -1 are equal at 2.92 eV from the valence band's edge.", "At the other charge's structure Mg_C–C_i(0) has a lower electronic state than the one whose values are given: by 0.10 eV in HSE06 (net spin 0 μB), 0.20 eV in DD-r²SCAN (net spin 0 μB), 0.24 eV in HISS (net spin 0 μB) and 0.10 eV in r²SCAN (net spin 0 μB).", "This Mg_C–C_i(-1) lies 1.49 eV above the lowest that was found at that charge, and so is metastable. The level between the two charges' lowest states is at 2.82 eV from the valence band's edge.", "In Mg_C–C_i(-1), Mg has left its site.", "In HSE06 and r²SCAN the level stops moving along the line before it reaches the valence band. An excited state, which an extended curve may follow, or other motions could still take it there, so this doesn't show that holes are captured slowly.", "In HSE06 and r²SCAN the carrier moves to other atoms on the way to the valence band, and the curves follow it. Its first orbital might still reach the band.", "In DD-r²SCAN and HISS the two states didn't keep one localised orbital and their own minima along the line, so there are no curves."]}, "run_times": ["HSE06 relaxation and search for lower electronic states in our DFT code, 4 runs (217 atoms): 22 to 100 s each on one H100.", "HSE06 in our DFT code: both charges' relaxations, the points of both curves, and the searches for lower electronic states (217 atoms): 191 s on one H100.", "HSE06 relaxation of the perfect supercell, and band edges in the primitive cell, in our DFT code (216 atoms): 9 s on one H200.", "HSE06 electron–phonon couplings with the band edges in our DFT code (217 atoms): 116 s on one H100.", "DD-r²SCAN in our DFT code: both charges' relaxations, the points of both curves, and the searches for lower electronic states (217 atoms): 229 s on one H100.", "DD-r²SCAN relaxation of the perfect supercell, and band edges in the primitive cell, in our DFT code (216 atoms): 15 s on one H200.", "HISS in our DFT code: both charges' relaxations, the points of both curves, and the searches for lower electronic states (217 atoms): 231 s on one H100.", "HISS relaxation of the perfect supercell, and band edges in the primitive cell, in our DFT code (216 atoms): 27 s on one H200.", "r²SCAN in our DFT code: both charges' relaxations, the points of both curves, and the searches for lower electronic states (217 atoms): 1,243 s on 32 vCPUs (AMD EPYC 9755).", "r²SCAN relaxation of the perfect supercell, and band edges in the primitive cell, in our DFT code (216 atoms): 27 s on 32 vCPUs (Intel Xeon)."]}